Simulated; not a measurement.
{"formula": "La3MnIn3Ge2", "space_group": "P-62m", "property": "magnetic moments under pressure", "method": {"name": "r²SCAN, from cells of slightly less and more volume with the shape and atoms relaxed, at 0 K", "program": "dft", "known_error": "In our tests of r²SCAN on three strongly magnetic metals, the net moment's fall with pressure was within 12% of the measured one in two of them, but three times too small in YFe₂, and in 29 crystals whose d ln m/d ln V was 1 or more, another meta-GGA found no magnetic order in half, and typically differed by a factor of two in the rest."}, "notes": ["The remaining notes are on the crystal's structure and ground state.", "r²SCAN can give a metal moments that are too large, or that the real one lacks, and can choose the wrong order."], "structure": {"cell": {"a": 7.649, "c": 4.473}, "sites": [["La", "3f", 0.4093, 0, 0], ["Mn", "1a", 0, 0, 0], ["In", "3g", 0.7586, 0, 0.5], ["Ge", "2d", "1/3", "2/3", 0.5]], "relaxed_in": "r²SCAN", "starting_structure": "a calculated one from the Alexandria database"}, "values": {"log_moment_slope_with_log_volume": 0.44, "hydrostatic_bulk_modulus_GPa": 65.1}, "ground_state": {"method": "r²SCAN", "program": "dft", "energy_above_hull_meV_per_atom": 24, "magnetic_order": "antiferromagnetic"}, "notes_on_the_results": {"notes": ["With 2% less and more volume (steps of 0.02 in ln V), and the shape and atoms relaxed, in the same magnetic order, the pressure changes by +1.36 and −1.25 GPa, which is a bulk modulus of 65.1 GPa. Each 1% of volume changes a by 0.38% and c by 0.25%.", "The integral of the spin density's size, which is 0.53 μB per atom, changes by −0.90% when squeezed and by +0.86% when stretched, so d ln m/d ln V is 0.44."]}, "run_times": {"this_property": ["r²SCAN relaxation in a fixed cell, 5 runs (18 atoms, 294 k-points, spin-polarised): from 19 s (1 step) to 75 s (2 steps) on 16 vCPUs, summing to 4.2 min."]}}